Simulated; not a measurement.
{"material": "amorphous SiO₂/largely crystalline HfO₂ with an oxide layer of La, at 3.6×10¹⁴ cations/cm²", "family": "thinner and thicker dipole layers between amorphous silica and largely crystalline hafnia", "design": {"dopant": "La", "codopant": null, "share": 50, "cations": 4}, "added_cations_1e14_per_cm2": {"La": 3.63}, "method": "Learned potentials made this structure. NEP89 quenched the two films, and PET-MAD relaxed them, and then, with every mass set to 25 u, melted the middle of the stack at 5000 K, held it at 3200 K for 4.5 ps, cooled it to 1400 K in 9 ps and then to 100 K, and relaxed it. r²SCAN at 500 eV (PAW, Γ point, dipole correction) then relaxed it for up to 12 steps, towards 0.12 eV/Å. Atoms tagged 0 stayed where the potentials put them, and those tagged 2 moved as one body. The undoped stacks' and crystalline oxides' values were calculated beforehand in the DFT code, with the same PAW files. A threshold shift is the vacuum step of a blank, which is the same stack with a layer of HfO₂, less this stack's. The blank's layer has as many cations as this one. What HSE06 adds to the blank is taken from a blank with eight. No cell was tested for whether bonds still join the silica to the hafnia.", "check_against_measurements": "At this dose the method failed its check. With La, Al and Y, mean shifts from the blank were 0.165 V off, where predicting no shift gives 0.166, though the three came out in the measured order. From the stack with no layer, which wasn't the check's zero, they were 0.05 V off. The measured values were interpolated or scaled from other doses, and the other elements and quantities are unchecked at this one. Measured with La alone, in other stacks: −55 mV for each 10¹⁴/cm² (Suarez-Segovia et al., IEEE Electron Device Letters), and −0.35 V from a cap of unknown dose (Sato et al., VLSI Symposium 2008).", "limits": "There is no silicon channel, gate metal or fixed charge, and the layer was put at the interface by hand. The potentials have no explicit long-range electrostatics. PET-MAD's energies favour large dipoles more than r²SCAN's do, so it probably exaggerates differences between layers. The slab's free faces can set its gap. The melt's height is fixed by an assumed volume for each oxide, which the added thickness mostly repeats.", "note": "This is one small glass. Its step scatters from glass to glass by 0.6 to 1.2 V, depending on the layer, so only the mean of many is a prediction. A state's shares are as the DFT code divides it among the atoms, and another division would give other shares.", "zero_of_the_shifts": "The blank only adds HfO₂ to HfO₂, which should shift nothing, yet its vacuum step lies 0.21 ± 0.05 V from that of the stack with no layer, for an unknown cause. So the zero of these shifts is unsure by about that much, and those from the blank were mostly more negative than the measured ones.", "threshold_shift_of_all_cells_V": {"mean": -0.358, "standard_error": 0.069, "cells": 128, "mean_from_the_stack_with_no_layer": -0.145}, "r2SCAN": {"vacuum_step_hafnia_less_silica_eV": -1.475, "slab_gap_eV": 4.087, "highest_filled_state_shares": {"O": 0.92, "Si": 0.02, "Hf": 0.04, "La": 0.02}, "lowest_empty_state_shares": {"O": 0.46, "Si": 0.0, "Hf": 0.52, "La": 0.02}, "threshold_shift_V": 0.552, "largest_force_left_eV_per_angstrom": 0.422, "dopants": {"La": {"effective_coordination_number": 4.98, "oxygen_bond_angstrom": 2.387, "share_of_its_oxygens_on_Si": 0.55, "share_of_its_oxygens_on_Hf": 0.65}}, "Si_O_Si_bridges": 41, "oxygens_on_one_Si": 14, "O_O_bonds": 0}, "structure_from_the_learned_potentials": {"cell_angstrom": [10.5, 10.5, 28.0], "elements": "O O Si Si Si O O O Si O O Si O O Si O Si O Si Si O O O O O Si O Si O O O O Si O Si Si O O Si O O O O Si O O O O O O Si O O Si O O O O O O Si O Si O Si Si O O O Si Si O O O O O O O Hf O O Hf O Hf O Hf Hf O Hf O Hf Hf O O Hf O O O Hf O O O O O O Hf O O Hf O O Hf O O Hf O Hf O Hf O Hf Hf Hf O Hf O Hf O O O Hf O O O O O O O O O Hf O O Hf O La O O La La La O O O", "tags": "1110001110011001101110100001111000000010001001111010111100111110101110002211112111212211122112112221222112211121111121111221221112121211221111121111111111", "positions_angstrom": [[5.219, 9.008, 10.711], [8.065, 0.53, 12.91], [0.897, 6.786, 10.882], [5.177, 0.056, 6.753], [10.236, 8.836, 7.139], [8.065, 0.122, 8.452], [3.217, 4.938, 13.333], [3.613, 0.423, 10.086], [6.346, 2.499, 11.275], [1.141, 4.42, 7.532], [4.697, 5.555, 5.572], [1.607, 5.205, 13.39], [5.605, 2.27, 12.717], [2.021, 5.082, 5.168], [1.091, 3.98, 5.966], [5.01, 5.819, 15.033], [0.532, 2.301, 13.972], [6.965, 6.523, 6.716], [9.05, 10.005, 9.561], [4.642, 3.985, 9.07], [1.218, 6.343, 9.354], [5.476, 10.496, 8.316], [7.926, 6.736, 9.102], [4.266, 1.364, 6.354], [8.49, 2.088, 6.723], [3.159, 6.142, 5.698], [2.283, 10.496, 5.382], [5.165, 10.407, 9.884], [1.102, 5.51, 11.92], [2.09, 2.352, 10.417], [5.52, 3.644, 10.423], [9.384, 10.019, 6.343], [2.674, 8.983, 5.896], [4.204, 9.258, 6.474], [2.622, 1.268, 6.366], [8.585, 3.684, 6.379], [8.774, 4.814, 7.56], [2.877, 6.382, 7.285], [2.866, 1.635, 9.231], [6.706, 0.15, 6.147], [2.934, 7.616, 5.014], [1.292, 8.655, 6.728], [1.734, 8.013, 11.443], [8.154, 0.487, 6.874], [1.854, 2.555, 5.788], [8.17, 8.978, 10.406], [3.288, 4.85, 9.291], [7.846, 7.312, 17.781], [5.895, 4.966, 12.933], [9.471, 7.399, 6.946], [4.631, 5.819, 13.432], [7.084, 4.106, 5.789], [7.488, 7.029, 11.87], [8.91, 1.401, 11.882], [6.092, 1.045, 10.561], [6.21, 8.966, 13.24], [10.009, 3.853, 5.533], [5.543, 4.683, 7.936], [10.491, 8.391, 15.719], [9.824, 6.968, 10.831], [8.307, 7.363, 10.549], [3.921, 10.03, 12.766], [0.749, 6.988, 15.928], [2.164, 1.002, 7.926], [4.887, 8.77, 12.318], [2.068, 5.464, 8.349], [9.548, 0.65, 10.584], [4.073, 2.544, 8.623], [5.073, 3.707, 18.296], [8.352, 6.4, 7.578], [6.032, 5.204, 6.462], [10.206, 9.215, 8.719], [9.304, 3.456, 21.341], [1.798, 10.317, 20.722], [1.725, 3.264, 17.103], [9.796, 8.688, 13.091], [6.78, 2.088, 20.332], [2.774, 8.728, 15.214], [3.241, 8.717, 21.171], [1.978, 1.452, 14.081], [7.577, 4.721, 19.389], [8.077, 8.033, 13.544], [9.883, 8.801, 22.986], [5.839, 3.943, 20.119], [1.829, 1.722, 22.647], [3.01, 1.68, 20.984], [8.937, 8.909, 16.92], [4.973, 5.881, 20.074], [8.765, 2.092, 16.411], [4.058, 3.499, 21.137], [8.616, 1.538, 21.137], [0.469, 0.181, 18.997], [10.41, 8.63, 18.602], [6.74, 4.873, 21.882], [5.828, 0.124, 20.181], [8.023, 2.999, 14.767], [9.695, 7.151, 21.1], [7.142, 7.864, 22.912], [5.866, 6.737, 21.961], [9.877, 1.862, 19.5], [9.809, 10.292, 20.846], [1.434, 3.673, 20.848], [1.91, 8.768, 22.801], [4.506, 1.226, 19.167], [10.271, 1.926, 12.639], [0.555, 7.043, 22.561], [1.652, 6.932, 20.862], [1.884, 1.802, 19.264], [6.103, 7.632, 18.843], [2.284, 5.192, 19.039], [1.821, 5.148, 22.87], [5.13, 1.887, 17.383], [3.997, 2.768, 15.98], [0.936, 3.855, 13.975], [2.279, 1.586, 16.196], [1.261, 6.372, 14.505], [8.649, 5.36, 21.102], [9.362, 0.296, 17.433], [0.742, 3.511, 18.858], [10.287, 6.129, 16.91], [1.021, 6.942, 18.902], [2.952, 5.293, 21.162], [0.441, 3.505, 22.542], [2.003, 7.073, 17.018], [8.311, 8.66, 21.507], [9.825, 1.54, 22.829], [3.222, 8.964, 17.037], [10.104, 5.347, 19.369], [6.637, 9.54, 18.708], [7.308, 10.454, 21.505], [7.027, 4.788, 14.626], [9.845, 5.331, 22.882], [1.67, 10.493, 17.31], [5.326, 8.508, 20.724], [7.373, 7.099, 20.49], [2.746, 8.398, 19.192], [3.871, 6.884, 22.222], [4.237, 0.141, 21.409], [6.879, 1.407, 16.671], [4.716, 7.57, 17.45], [8.53, 5.334, 17.711], [4.082, 0.312, 16.543], [4.342, 7.256, 12.689], [0.617, 10.39, 22.435], [7.011, 4.734, 16.638], [1.448, 9.112, 13.377], [8.218, 6.307, 14.56], [0.026, 1.761, 15.409], [3.797, 5.123, 16.965], [6.36, 0.524, 14.306], [3.386, 1.856, 12.209], [9.508, 3.518, 17.511], [7.826, 9.272, 15.347], [7.955, 2.666, 11.389]]}, "structure_after_r2SCAN": {"cell_angstrom": [10.5, 10.5, 28.0], "elements": "O O Si Si Si O O O Si O O Si O O Si O Si O Si Si O O O O O Si O Si O O O O Si O Si Si O O Si O O O O Si O O O O O O Si O O Si O O O O O O Si O Si O Si Si O O O Si Si O O O O O O O Hf O O Hf O Hf O Hf Hf O Hf O Hf Hf O O Hf O O O Hf O O O O O O Hf O O Hf O O Hf O O Hf O Hf O Hf O Hf Hf Hf O Hf O Hf O O O Hf O O O O O O O O O Hf O O Hf O La O O La La La O O O", "tags": "1110001110011001101110100001111000000010001001111010111100111110101110002211112111212211122112112221222112211121111121111221221112121211221111121111111111", "positions_angstrom": [[5.053, 9.064, 10.714], [8.027, 0.598, 12.877], [0.884, 6.967, 10.81], [5.177, 0.056, 6.753], [10.236, 8.836, 7.139], [8.065, 0.122, 8.452], [2.93, 5.397, 13.972], [3.621, 0.577, 10.088], [6.32, 2.496, 11.198], [1.141, 4.42, 7.532], [4.697, 5.555, 5.572], [1.37, 5.611, 13.51], [5.546, 2.352, 12.625], [2.021, 5.082, 5.168], [1.091, 3.98, 5.966], [5.059, 6.192, 15.141], [0.3, 2.695, 13.942], [6.965, 6.523, 6.716], [9.043, 9.997, 9.564], [4.609, 4.018, 9.044], [1.234, 6.417, 9.322], [5.476, 10.496, 8.316], [7.924, 6.732, 9.104], [4.266, 1.364, 6.354], [8.49, 2.088, 6.723], [3.159, 6.142, 5.698], [2.283, 10.496, 5.382], [5.124, 10.454, 9.876], [1.378, 5.845, 11.931], [2.018, 2.436, 10.36], [5.479, 3.635, 10.376], [9.384, 10.019, 6.343], [2.674, 8.983, 5.896], [4.204, 9.258, 6.474], [2.622, 1.268, 6.366], [8.585, 3.684, 6.379], [8.774, 4.814, 7.56], [2.877, 6.382, 7.285], [2.828, 1.711, 9.201], [6.706, 0.15, 6.147], [2.934, 7.616, 5.014], [1.292, 8.655, 6.728], [1.506, 8.363, 11.266], [8.154, 0.487, 6.874], [1.854, 2.555, 5.788], [8.186, 8.95, 10.411], [3.275, 4.892, 9.318], [7.479, 7.679, 17.652], [5.471, 5.118, 12.983], [9.471, 7.399, 6.946], [4.403, 6.125, 13.632], [7.084, 4.106, 5.789], [7.427, 7.036, 11.888], [8.86, 1.469, 11.844], [6.141, 1.022, 10.529], [6.044, 9.104, 13.177], [10.009, 3.853, 5.533], [5.543, 4.683, 7.936], [10.183, 8.942, 15.7], [9.788, 6.844, 10.861], [8.292, 7.331, 10.572], [3.775, 10.261, 12.738], [0.431, 7.541, 15.88], [2.164, 1.002, 7.926], [4.682, 8.954, 12.321], [2.068, 5.464, 8.349], [9.542, 0.645, 10.602], [3.998, 2.62, 8.54], [4.838, 4.276, 18.152], [8.352, 6.4, 7.578], [6.032, 5.204, 6.462], [10.206, 9.215, 8.719], [8.99, 3.993, 21.244], [1.484, 10.854, 20.626], [1.557, 3.842, 17.01], [9.622, 8.712, 13.027], [6.472, 2.622, 20.229], [2.438, 9.203, 15.124], [2.926, 9.254, 21.074], [1.815, 1.99, 14.086], [7.268, 5.24, 19.271], [7.888, 8.175, 13.52], [9.568, 9.338, 22.889], [5.526, 4.463, 20.014], [1.514, 2.259, 22.55], [2.695, 2.217, 20.888], [8.615, 9.395, 16.923], [4.67, 6.417, 19.983], [8.431, 2.684, 16.311], [3.743, 4.036, 21.04], [8.301, 2.075, 21.04], [0.124, 0.716, 18.892], [10.055, 9.153, 18.567], [6.425, 5.41, 21.785], [5.523, 0.637, 20.081], [7.87, 3.202, 14.451], [9.38, 7.688, 21.003], [6.827, 8.4, 22.816], [5.552, 7.274, 21.864], [9.573, 2.395, 19.419], [9.495, 10.829, 20.749], [1.119, 4.21, 20.751], [1.595, 9.305, 22.704], [4.258, 1.796, 19.053], [10.2, 2.062, 12.606], [0.241, 7.58, 22.464], [1.338, 7.469, 20.766], [1.596, 2.334, 19.141], [5.794, 8.114, 18.746], [1.966, 5.732, 18.946], [1.507, 5.685, 22.774], [4.929, 2.422, 17.254], [3.789, 3.266, 15.876], [0.514, 4.288, 13.857], [2.049, 2.098, 16.171], [0.826, 6.827, 14.472], [8.334, 5.897, 21.005], [9.026, 0.817, 17.34], [0.504, 4.054, 18.75], [9.997, 6.708, 16.918], [0.688, 7.473, 18.82], [2.638, 5.83, 21.065], [0.126, 4.042, 22.445], [1.696, 7.605, 16.949], [7.997, 9.197, 21.41], [9.51, 2.077, 22.732], [2.896, 9.486, 16.949], [9.77, 5.866, 19.286], [6.428, 10.012, 18.661], [6.994, 10.99, 21.408], [6.849, 4.96, 14.503], [9.531, 5.868, 22.785], [1.363, 10.998, 17.246], [5.011, 9.045, 20.627], [7.064, 7.629, 20.408], [2.425, 8.935, 19.105], [3.556, 7.421, 22.126], [3.922, 0.678, 21.312], [6.608, 1.764, 16.49], [4.407, 8.136, 17.363], [8.293, 5.742, 17.608], [3.792, 0.831, 16.511], [4.068, 7.491, 12.794], [0.302, 10.927, 22.338], [7.104, 4.529, 16.506], [1.166, 9.473, 13.204], [8.027, 6.476, 14.618], [-0.215, 2.252, 15.402], [3.407, 5.58, 16.831], [6.25, 0.701, 14.252], [3.282, 2.065, 12.183], [9.419, 4.028, 17.414], [7.575, 9.486, 15.272], [7.923, 2.714, 11.291]]}, "run_times": ["melt and quench of 2 cells with the learned potential PET-MAD, 64 runs (154 atoms): 1,943 to 4,357 s each on 4 vCPUs (AMD EPYC, Intel Xeon).", "r²SCAN relaxation, 128 runs (154 atoms): 103 to 865 s each on 16 vCPUs (AMD EPYC, Intel Xeon).", "HSE06 single point, 4 runs (154 atoms): 361 to 417 s each on 16 vCPUs (AMD EPYC)."]}